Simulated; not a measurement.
{"formula": "KSe3", "space_group": "C2", "property": "Seebeck coefficient against doping and temperature", "of": {"carriers": "holes"}, "method": {"name": "Boltzmann equation at a constant relaxation time, on HSE06's bands with spin–orbit coupling, as our own script fitted them to its levels and r²SCAN's", "program": "The DFT code and BoltzTraP2 26.3.1", "known_error": "In our tests on 16 doped crystals with gaps under 1 eV in r²SCAN, it missed 66 measured coefficients by 20 μV/K in the median, and nine in ten by under 70. Our checks add no k-points between the lines that a note describes, so a value can occasionally be off by several times what they show, above all where many bands cross near an edge, as in a supercell."}, "notes": ["Each mass is that of one parabolic band with as many holes and the same conductivity or Seebeck coefficient. Those are of the holes alone, and count the undoped crystal's own among them.", "The values without an axis are for grains of all orientations side by side. In so low a symmetry the axes are the conductivity's principal ones, which are found anew at each doping and temperature.", "While one sign of carrier conducts, the coefficient depends on how the relaxation time changes with energy, and not on its length. The second set of values has scattering in proportion to the density of states, which in doped crystals missed measurements by more, nearly always falling short, and sometimes had the wrong sign.", "Doping only moves the Fermi level in the static crystal's bands, which is crude at 10²¹ per cm³. Phonon drag and polarons are left out, and whether the crystal can be so doped or so heated isn't calculated."], "caution": "Some of these results are doubtful; see the notes after them.", "structure": {"cell": {"a": 11.207, "b": 5.376, "c": 8.107, "beta": 95.52}, "sites": [["K", "4c", 0.0728, 0, 0.2547], ["Se", "4c", 0.1349, 0.5089, 0.7045], ["Se", "4c", 0.1113, 0.4958, -0.0078], ["Se", "4c", 0.1966, 0.91, 0.6355]], "relaxed_in": "r²SCAN+rVV10", "starting_structure": "a calculated one from the Materials Project"}, "values": {"net_doping_per_cm3": [1e+18, 1e+19, 1e+20, 1e+21], "seebeck_coefficient_microvolt_per_K": {"300 K": [480, 285, 118, 43], "600 K": [582, 385, 200, 80], "900 K": [615, 450, 259, 107]}, "seebeck_coefficient_with_scattering_by_density_of_states_microvolt_per_K": {"300 K": [426, 232, 71, -8], "600 K": [515, 318, 134, 8], "900 K": [547, 372, 182, 30]}, "seebeck_coefficient_by_axis_microvolt_per_K": {"best conducting": {"300 K": [478, 284, 117, 33], "600 K": [579, 382, 198, 66], "900 K": [617, 443, 251, 94]}, "second": {"300 K": [486, 292, 123, 54], "600 K": [592, 396, 211, 95], "900 K": [650, 465, 274, 120]}, "third": {"300 K": [473, 278, 108, 49], "600 K": [564, 366, 180, 85], "900 K": [515, 431, 243, 114]}}, "conductivity_over_relaxation_time_1e18_per_ohm_m_s": {"300 K": [0.032, 0.32, 2.9, 20], "600 K": [0.028, 0.28, 2.6, 19], "900 K": [0.024, 0.23, 2.3, 17]}, "conductivity_over_relaxation_time_by_axis_1e18_per_ohm_m_s": {"best conducting": {"300 K": [0.049, 0.48, 4.4, 29], "600 K": [0.042, 0.42, 3.9, 26], "900 K": [0.036, 0.35, 3.3, 23]}, "second": {"300 K": [0.032, 0.32, 3.0, 24], "600 K": [0.029, 0.29, 2.8, 24], "900 K": [0.027, 0.26, 2.6, 22]}, "third": {"300 K": [0.015, 0.15, 1.3, 5.6], "600 K": [0.012, 0.12, 1.1, 6.0], "900 K": [0.01, 0.093, 0.87, 5.8]}}, "undoped_seebeck_coefficient_microvolt_per_K": {"600 K": -183, "900 K": -124}, "undoped_seebeck_coefficient_with_scattering_by_density_of_states_microvolt_per_K": {"600 K": -135, "900 K": -18}, "undoped_seebeck_coefficient_by_axis_microvolt_per_K": {"best conducting": {"600 K": -484, "900 K": -389}, "second": {"600 K": -61, "900 K": 323}, "third": {"600 K": 406, "900 K": 40}}, "undoped_conductivity_over_relaxation_time_1e18_per_ohm_m_s": {"600 K": 9.2e-05, "900 K": 0.0066}, "undoped_conductivity_over_relaxation_time_by_axis_1e18_per_ohm_m_s": {"best conducting": {"600 K": 0.00015, "900 K": 0.011}, "second": {"600 K": 6.7e-05, "900 K": 0.0046}, "third": {"600 K": 6.1e-05, "900 K": 0.0045}}, "undoped_carriers_of_each_sign_per_cm3": {"600 K": 1400000000000000.0, "900 K": 1.2e+17}, "fermi_level_below_the_valence_band_top_eV": {"300 K": [-0.08, -0.02, 0.07, 0.29], "600 K": [-0.22, -0.1, 0.04, 0.27], "900 K": [-0.39, -0.21, -0.02, 0.24]}, "conductivity_mass_in_electron_masses": {"300 K": [0.88, 0.89, 0.97, 1.4], "600 K": [1.0, 1.0, 1.1, 1.5], "900 K": [1.2, 1.2, 1.3, 1.7]}, "seebeck_mass_in_electron_masses": {"300 K": [0.9, 0.9, 0.95, 1.4], "600 K": [0.99, 0.99, 1.0, 1.4], "900 K": [1.1, 1.1, 1.1, 1.3]}, "highest_power_factor_over_relaxation_time_1e10_W_per_m_K2_s": {"300 K": 4.1, "600 K": 12, "900 K": 21}, "doping_at_that_power_factor_per_cm3": {"300 K": 8e+19, "600 K": 9e+20, "900 K": 5e+20}, "seebeck_coefficient_at_that_power_factor_microvolt_per_K": {"300 K": 129, "600 K": 84, "900 K": 142}, "with_a_coefficient_of_at_least_100_microvolt_per_K": {"highest_power_factor_over_relaxation_time_1e10_W_per_m_K2_s": {"600 K": 12}, "doping_at_that_power_factor_per_cm3": {"600 K": 6e+20}, "seebeck_coefficient_at_that_power_factor_microvolt_per_K": {"600 K": 100}}, "gap_of_these_bands_eV": 1.12}, "ground_state": {"method": "r²SCAN+rVV10", "program": "dft", "energy_above_hull_meV_per_atom": 67, "magnetic_order": "none"}, "notes_on_the_results": {"notes": ["The bands are r²SCAN's, corrected by a fit to HSE06's own levels at 38 k-points. Near the edges the fit misses a point that is left out of it by about 4 meV, on average.", "The bands have a gap of 1.12 eV, against a gap of 0.64 eV in r²SCAN with spin–orbit coupling.", "Within 0.3 eV of their top, the valence bands have maxima at the zone-boundary point k = (1, 0, −0.5) (one valley) and at a point near k = (0.01, 0.54, −0.5) (2 valleys, in one spin–orbit branch, 0.27 eV lower). Here k is in the reciprocal axes of the conventional cell. Valleys with a barrier of under 15 meV between them count as one. Where the coupling parts the spins, a valley that is named for a point may lie beside it. Where two bands cross, the interpolation can make the crossing look like a valley.", "The sums count the calculated bands' states within 1.2 eV of the band edges, with BoltzTraP2's limit on the Fermi function's argument (fd._FD_XMAX) set to 60. For the second set, our script finds the mean squared velocity at each energy in bins of 0.005 meV, on up to eight randomly shifted k-meshes.", "BoltzTraP2 interpolated the bands from 1,312 k-points that symmetry leaves distinct, and misses further points near the edges by about 1 meV. The crystal's lattice planes lie up to 8.1 Å apart, so each k-point near a band edge was put on a line of 12 across the zone, at right angles to those planes. As a check, the sums were repeated with lines of half as many, and with a Fourier series that is smoother from one line to the next, each time with other random shifts. That changes the given tables of Seebeck coefficients and conductivities by 4% or less, with a coefficient's size taken as at least 86 μV/K and at most 500.", "The undoped crystal's own electrons and holes change the coefficient by 10 μV/K or more up to 10¹⁸ per cm³ at 900 K, and the second set's often at heavier doping and lower temperature too. Those values hang on the gap, and on giving electrons and holes the same relaxation time.", "The undoped values hang on the gap, and the coefficient above all on the assumption that electrons and holes have the same relaxation time. At 600 K they hold only for a perfect crystal, since a real one's defects can outnumber so few carriers. At 300 K so few carriers cross the gap that they aren't given.", "The highest power factor is sought among the dopings of 10¹⁷ to 10²¹ per cm³ that give the coefficient the carriers' own sign, and leave the Fermi level within 0.5 eV of the gap. At 600 K its coefficient is under 100 μV/K in size, so the carriers' own conduction of heat would leave a poor thermoelectric.", "The remaining notes are on the crystal's structure and ground state.", "The crystal's relaxation moved far from the starting structure.", "Another structure of this formula, one built by analogy with a form of KS₃, in space group P2_1/c, lies 55 meV per atom below the crystal.", "At its size, the gap in r²SCAN+rVV10 is typically 20 to 40% too narrow, by our tests, and can be under half the real one."]}, "run_times": {"this_property": ["r²SCAN single point, 2 runs (8 atoms): 9 s (50 k-points) and 19 s (180 k-points) on 4 vCPUs (AMD EPYC).", "r²SCAN single point with band energies (8 atoms, 96 k-points, bands at 156 k-points): 16 s on 16 vCPUs (AMD EPYC).", "r²SCAN single point with band energies (8 atoms, 96 k-points, bands at 14 k-points): 18 s on 4 vCPUs (AMD EPYC).", "r²SCAN+SOC single point with band energies, 7 runs (8 atoms, 72 k-points): from 16 s (bands at 17 k-points) to 67 s (bands at 100 k-points) on 16 vCPUs (Intel Xeon), summing to 4.5 min.", "Gaussian-process model of a hybrid's correction to the bands, 3 runs: 2 s each on 4 vCPUs (Intel Xeon), summing to 6 s.", "HSE06+SOC single point with band energies, 2 runs (8 atoms, 18 k-points, light settings): 3.1 min (bands at 18 k-points) and 4.0 min (bands at 12 k-points) on 16 vCPUs (Intel Xeon).", "r²SCAN+SOC single point with band energies, 8 runs (8 atoms, 72 k-points): from 51 s (bands at 120 k-points) to 3.2 min (bands at 119 k-points) on 16 vCPUs (Intel Xeon), summing to 12 min.", "BoltzTraP2, band interpolation and Boltzmann transport, 3 runs (8 atoms, 14 bands): from 25 s to 25 s (both of those: 1,312 irreducible k-points) on 4 vCPUs (AMD EPYC), summing to 75 s.", "BoltzTraP2, band interpolation and search for valleys (8 atoms, 14 bands, 364 irreducible k-points): 5 s on 4 vCPUs (AMD EPYC).", "Together these used 6.6 vCPU-hours."]}}